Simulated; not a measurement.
{"formula": "Rb2LaNpO6", "space_group": "Fm-3m", "property": "refractive index and optical absorption", "method": {"name": "r²SCAN by independent particles, moved to HSE06's gap, without excitons, local fields, phonons or spin–orbit coupling", "program": "dft", "known_error": "In our tests on 54 crystals with direct gaps over 1.2 eV, it missed the refractive index measured below the gap by 3% on average, while Abbe numbers were about a quarter too high, and absorption near the edge was often only half the measured."}, "notes": ["The onsets share the error of HSE06's gap. In our three tests on gaps that end in an empty f level, HSE06 without spin–orbit coupling lay 0 to 1.1 eV above the measured optical gap.", "The remaining notes are on the crystal's structure and ground state.", "Where empty 5f levels set the gap, that in r²SCAN can be far narrower than a hybrid functional's, and we haven't tested it against measurement.", "With spin–orbit coupling a gap in r²SCAN is usually too narrow, so it needn't be nearer the real one than the gap without."], "caution": "Some of these results are doubtful; see the notes after them.", "values": {"refractive_index_at_long_wavelengths": 2.01, "electronic_permittivity": 4.03, "refractive_index_at_589_nm": 2.07, "abbe_number": 20, "onset_of_direct_absorption_at_1_per_μm_eV": 4.07, "onset_above_band_gap_eV": 0.97, "onset_of_direct_absorption_at_10_per_μm_eV": 4.29, "direct_absorption_at_589_nm_per_μm": 0, "efficiency_of_an_ideal_solar_cell_0.5_μm_thick_by_direct_absorption_percent": 0.2}, "structure": {"cell": {"a": 8.846}, "sites": [["Rb", "8c", 0.25, 0.25, 0.25], ["La", "4a", 0, 0, 0], ["Np", "4b", 0.5, 0.5, 0.5], ["O", "24e", 0.2717, 0, 0]], "relaxed_in": "r²SCAN", "starting_structure": "a calculated one from the Alexandria database"}, "ground_state": {"method": "r²SCAN", "program": "dft", "energy_above_hull_meV_per_atom": 14, "magnetic_order": "none"}, "notes_on_the_results": {"notes": ["Every transition is moved up by 1.74 eV, which makes the least direct gap 3.10 eV, as in HSE06. That is also its band gap.", "The transition across r²SCAN's least direct gap, at Γ, is forbidden or nearly so: its Kane energy 2|p|²/m is under 0.01 eV. The first transition at that point whose mean Kane energy is 1 eV or more lies 1.26 eV higher.", "Direct absorption that is under 1 per μm, but can still matter in a thick piece, begins at the least direct gap of 3.10 eV.", "Up to 10 eV, the mean ε₂, smoothed by 0.1 eV, has 5 peaks, of which the lowest in energy and the most prominent are 6.7 at 4.5 eV, 4.8 at 5.9 eV, 6.0 at 7.1 eV and 4.6 at 9.1 eV.", "Sunlight (AM1.5G) offers 1.3 mA/cm² above the band gap of 3.10 eV, of which a film 500 nm thick on a mirror, with no reflection at its front, absorbs 0.1. With only the radiative loss of a perfect absorber with that gap, a film's efficiency would be 0.2%. That is as uncertain as the absorption near the edge.", "The shift exceeds the gap that it corrects, so the strength of the absorption near the edge is uncertain. With an empty 5f shell, the real absorption can begin far under HSE06's gap. UO₃'s begins about 1 eV under it (Wei et al., Chem. Sci. 16, 6744, 2025), and uranyl salts absorb from 2.5 eV (Skrodzki et al., Sci. Rep. 8, 11629, 2018), though our HSE06 gives UO₂F₂ a gap of 5.0 eV. If p, d or f levels of Np form a band edge, spin–orbit coupling mixes them, which can brighten a weak or forbidden transition, though not one that parity forbids. r²SCAN misplaces the f levels of La and Np, so the transitions from or to them are unreliable.", "Spin–orbit coupling, which is left out, narrows the least direct gap by 0.45 eV, and may move the onsets by as much. The Abbe number would be lower, with the edge so near to blue light. A solar cell's efficiency could be far from this one."]}, "run_times": {"this_property": ["HSE06 single point with band energies (10 atoms, 5×5×5 k-mesh, bands at 3 k-points): 73 s on 16 vCPUs (Intel Xeon).", "r²SCAN single point with independent-particle optics, 2 runs (10 atoms, 5×5×5 k-mesh): 9 s (1 k-point for the optics, 39 empty bands) and 66 s (60 empty bands, k·p interpolation between the k-points) on 4 vCPUs (Intel Xeon).", "Together these used 24 vCPU-minutes."]}}